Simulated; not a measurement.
{"formula": "Eu2LuS3", "space_group": "P-3m1", "property": "Bader charges", "method": {"name": "r²SCAN, with Bader's analysis of the density", "program": "our DFT code", "known_error": "In our tests on over 100 crystals, our DFT code's and VASP's mean charges of an element differed by 0.01 e in the median, and by about 0.3 e at most, in perchlorates, where our DFT code's match a calculation with all the electrons."}, "notes": ["Sites are numbered by element in the order of the structure's list, and are given only where an element's atoms differ by 0.05 e or more.", "A Bader charge is not an oxidation state: in a salt it's usually smaller, and in an alloy it also counts how the atoms share the space.", "Our own script averages the atoms' charges, and gives any maximum of the density on a bond between two like atoms of a non-metal or metalloid to those atoms.", "Electrons between the atoms, as in an electride, count as an atom's unless the density has a maximum there.", "The remaining notes are on the crystal's structure and ground state.", "r²SCAN puts Eu's filled 4f levels too high, which narrows the gap of a compound of divalent Eu or closes it, and its volume can be 5% too small.", "r²SCAN can choose the wrong magnetic order in a metal."], "caution": "The crystal's structure or ground state is in some doubt; see the notes after the results.", "structure": {"cell": {"a": 3.991, "c": 9.945}, "sites": [["Eu", "2d", "1/3", "2/3", 0.3278], ["Lu", "1a", 0, 0, 0], ["S", "1b", 0, 0, 0.5], ["S", "2d", "1/3", "2/3", 0.8525]], "relaxed_in": "r²SCAN", "starting_structure": "a calculated one from the Open Quantum Materials Database"}, "values": {"mean_charges_e": {"Eu": 1.4, "Lu": 1.83, "S": -1.54}, "charges_of_unlike_sites_e": {"S1": -1.5, "S2": -1.56}, "mean_basin_volumes_Å3": {"Eu": 19.4, "Lu": 14.7, "S": 27.9}}, "ground_state": {"method": "r²SCAN", "program": "our DFT code", "energy_above_hull_meV_per_atom": 6, "magnetic_order": "antiferromagnetic", "kind_of_order_is_decided_in_this_method": false}, "notes_on_the_results": {"notes": ["The remaining notes are on the crystal's structure and ground state.", "The magnetic order is undecided, since the lowest states are too close to rank with confidence."]}, "run_times": {"this_property": ["Our DFT code, r²SCAN single point with Bader charges (12 atoms, 768 k-points, spin-polarised): 43 s on 16 vCPUs (Intel Xeon)."]}}